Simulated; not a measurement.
{"formula": "Mn2Pd8Si", "space_group": "Immm", "property": "altermagnetism and spin splitting", "method": {"name": "r²SCAN", "program": "dft", "known_error": "Its classing of a given order agreed with a second analysis for all 137 antiferromagnets in our tests, so it is as sure as the calculated order and structure."}, "notes": ["The remaining notes are on the crystal's structure and ground state.", "r²SCAN can give a metal moments that are too large, or that the real one lacks, and can choose the wrong order."], "structure": {"cell": {"a": 4.425, "b": 5.649, "c": 13.264}, "sites": [["Mn", "4i", 0, 0, 0.1885], ["Pd", "4g", 0, 0.2475, 0], ["Pd", "4j", 0.5, 0, 0.3161], ["Pd", "8l", 0, 0.2596, 0.3651], ["Si", "2c", 0.5, 0.5, 0]], "relaxed_in": "r²SCAN", "starting_structure": "a calculated one from the Alexandria database"}, "values": {"is_altermagnet": false, "largest_spin_moment_within_a_sphere_μB": 4.17}, "ground_state": {"method": "r²SCAN", "program": "dft", "energy_above_hull_meV_per_atom": 56, "magnetic_order": "antiferromagnetic"}, "notes_on_the_results": {"notes": ["In the calculated order, spins are parallel out to 4.43 Å, and opposed in all of the Mn–Mn pairs at 5.00 Å and in none at 5.65 Å. The real crystal's pattern can be another.", "It isn't an altermagnet, since a translation takes one spin's atoms to the other's, which makes the two spins' bands the same at every k-point. None of the orders that were searched is one."]}}